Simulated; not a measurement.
{"formula": "V5P2N", "space_group": "Pbam", "property": "relaxed structure and formation energy", "method": {"name": "r²SCAN", "program": "dft", "known_error": "On compounds other than oxides and halides in our tests, it missed measured formation enthalpies by 0.06 eV per atom and volumes by 1.6% on average. Its competing phases and elements may have used any of our builds. Put on one zero, their energies agreed within 0.13 meV per atom in nine of ten, but about one magnetic run in fifty ended in another state."}, "notes": ["A learned potential took the relaxation's first steps, and DFT finished it. No distortion of lower symmetry was looked for, except any that an order of spins or orbitals brings, so the crystal may be unstable against one.", "The hull is built from a list of measured and predicted phases of these elements, in the same method. Most of those were relaxed by a learned potential and then loosely by DFT, which in a few left the potential's cell as it was.", "In our tests the cohesive energies of 22 transition metals missed by 0.4 eV per atom on average, and a compound carries its elements' errors in proportion.", "The states at the Fermi level are averaged over about 0.1 eV.", "A label such as V1 counts that element's sites, in the structure's order.", "The formation energy is relative to bcc V, black P (measured enthalpies usually start from red P or else from white P, which lies higher) and N₂ molecules.", "Our list of phases has no other structure of this formula, so none was compared."], "values": {"formation_energy_eV_per_atom": -0.977, "energy_above_hull_meV_per_atom": 24, "cohesive_energy_eV_per_atom": 5.34, "band_gap_eV": 0.0, "states_at_fermi_level_per_eV_per_atom": 0.49, "unenhanced_sommerfeld_coefficient_mJ_per_K2_per_mol_of_atoms": 1.15, "density_g_per_cm3": 6.01, "volume_Å3_per_atom": 11.43, "magnetic_order": "none", "dimensions_of_bonding": 3, "is_polar": false, "nearest_neighbours_Å": {"V–N": 1.97, "V–P": 2.31}, "neighbours": {"V1": "4 P at 2.31 Å and 10 V (4 at 2.61 and 6 at 2.93 to 3.10 Å)", "V2": "1 N at 1.97 Å, 4 P (2 at 2.39 and 2 at 2.40 Å) and 10 V at 2.83 to 3.10 Å", "V3": "2 N at 2.06 Å (98° apart), 3 P (1 at 2.44, 1 at 2.67 and 1 at 2.75 Å) and 11 V at 2.61 to 3.10 Å", "P": "9 V at 2.31 to 2.75 Å", "N": "6 V (2 at 1.97 and 4 at 2.06 Å)"}, "lowest_mixture_of_other_formulas": [{"formula": "V12P7", "space_group": "P-6", "share_of_atoms": 0.679, "formation_energy_eV_per_atom": -0.916, "structure_is_from": "the Materials Project"}, {"formula": "V2N", "space_group": "P-31m", "share_of_atoms": 0.214, "formation_energy_eV_per_atom": -1.094, "structure_is_from": "the Materials Project"}, {"formula": "VN", "space_group": "P-6m2", "share_of_atoms": 0.107, "formation_energy_eV_per_atom": -1.355, "structure_is_from": "the Materials Project"}], "energy_above_that_mixture_meV_per_atom": 24}, "structure": {"cell": {"a": 6.447, "b": 9.157, "c": 3.097}, "sites": [["V", "2a", 0, 0, 0], ["V", "4g", 0.1312, 0.3063, 0], ["V", "4h", 0.1886, 0.5655, 0.5], ["P", "4h", 0.0848, 0.822, 0.5], ["N", "2c", 0, 0.5, 0]], "relaxed_in": "r²SCAN", "before_relaxation": {"source": "a calculated one from the Alexandria database", "space_group": "Pbam", "cell": {"a": 6.517, "b": 9.195, "c": 3.114}, "sites": [["V", "2a", 0, 0, 0], ["V", "4g", 0.1335, 0.307, 0], ["V", "4h", 0.1863, 0.5649, 0.5], ["P", "4h", 0.0837, 0.8213, 0.5], ["N", "2c", 0, 0.5, 0]]}}, "notes_on_the_results": {"notes": ["Through its 4 P, V1 shares edges with 10 V, and corners with 12 V (V–P–V 130 to 138°). Through its 4 P and 1 N, V2 shares edges with 12 V, and corners with 13 V (V–N/P–V 130 to 180°). Through its 3 P and 2 N, V3 shares edges with 10 V, and corners with 14 V (V–N/P–V 98 to 180°).", "The relaxed crystal is itself among the listed phases, one from Alexandria.", "No lower state came from starting with parallel or opposed spins."]}, "run_times": {"relaxation_and_ground_state": ["The learned potential PET-OMat, first guess at the structure, which DFT may not use (16 atoms): 8 s on 4 vCPUs (AMD EPYC).", "r²SCAN single point, 17 runs: from 8 s (16 atoms, 192 k-points, light settings) to 4.0 min (32 atoms, 96 k-points, spin-polarised, light settings) on 4 vCPUs, summing to 13 min.", "r²SCAN single point (32 atoms, 96 k-points, spin-polarised, light settings): 15 s on 16 vCPUs (AMD EPYC).", "r²SCAN relaxation (16 atoms, 216 k-points, 7 steps): 31 s on 4 vCPUs (Intel Xeon 6975P-C).", "r²SCAN single point with band energies (16 atoms, 264 k-points, bands at 222 k-points): 28 s on 4 vCPUs (AMD EPYC 9R45).", "Together these used 61 vCPU-minutes."]}}